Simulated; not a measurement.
{"formula": "La6GeAs2Te3", "space_group": "C2/m", "property": "electric field gradients and quadrupole couplings", "method": {"name": "r²SCAN+rVV10", "program": "dft", "known_error": "In our tests on 74 crystals, 83 quadrupole couplings of various elements lay typically 10% from the measured ones, and within 25% four times in five, though small ones can be far off."}, "notes": ["The gradients are for atoms at rest. Vzz is the tensor's principal value of largest size. A coupling is the size of eQVzz/h, for the isotope's tabulated quadrupole moment Q (Stone, IAEA, INDC(NDS)-0833, 2021). A site's number counts its element's sites in the structure's order.", "Spin–orbit coupling is left out, which can move the gradients at and beside Te. In our tests it moved some heavy elements' by next to nothing, and Bi's in Bi₂Se₃ by over half."], "caution": "Some of these results are doubtful; see the notes after them.", "values": {"sites": {"La1": {"Vzz_1e21_V_per_m2": -2.71, "asymmetry": 0.07, "isotope": "139La", "quadrupole_coupling_size_MHz": 13.5, "highest_NQR_line_MHz": 2.89}, "La2": {"Vzz_1e21_V_per_m2": 0.25, "asymmetry": 0.28, "isotope": "139La", "quadrupole_coupling_size_MHz": 1.22, "highest_NQR_line_MHz": 0.26}, "La3": {"Vzz_1e21_V_per_m2": 2.67, "asymmetry": 0.24, "isotope": "139La", "quadrupole_coupling_size_MHz": 13.3, "highest_NQR_line_MHz": 2.83}, "Ge": {"Vzz_1e21_V_per_m2": 1.04, "asymmetry": 0.47, "isotope": "73Ge", "quadrupole_coupling_size_MHz": 4.92, "highest_NQR_line_MHz": 0.805}, "As": {"Vzz_1e21_V_per_m2": 1.07, "asymmetry": 0.39, "Vzz_axis": "at 56° to its shortest bond (to La)", "isotope": "75As", "quadrupole_coupling_size_MHz": 8.04, "highest_NQR_line_MHz": 4.12}, "Te1": {"Vzz_1e21_V_per_m2": -0.86, "asymmetry": 0.47}, "Te2": {"Vzz_1e21_V_per_m2": 0.39, "asymmetry": 0.61}}}, "structure": {"cell": {"a": 19.64, "b": 4.448, "c": 9.03, "beta": 104.57}, "sites": [["La", "4i", 0.1601, 0, 0.096], ["La", "4i", 0.1721, 0, 0.5692], ["La", "4i", 0.4951, 0, 0.7654], ["Ge", "2a", 0, 0, 0], ["As", "4i", 0.3326, 0, 0.6652], ["Te", "2c", 0, 0, 0.5], ["Te", "4i", 0.3325, 0, 0.1673]], "relaxed_in": "r²SCAN+rVV10", "starting_structure": "a calculated one from the Alexandria database"}, "ground_state": {"method": "r²SCAN+rVV10", "program": "dft", "energy_above_hull_meV_per_atom": 1, "magnetic_order": "none"}, "notes_on_the_results": {"notes": ["By Löwdin's projections, As's p orbital along the axis of Vzz holds 1.33 electrons, and the two across it 1.32 each on average. These counts move charge from anions to cations, so they compare only between sites with like neighbours, and to about 0.03 electron. In our tests an imbalance of under 0.2 electron followed the gradient poorly.", "At La1, La2, La3, Ge, Te1 and Te2, a coarser mesh of k-points may change the gradient by up to a quarter, or by 0.04 × 10²¹ V/m² where it is small."]}, "run_times": {"this_property": ["r²SCAN+rVV10 single point with electric field gradients, 2 runs (12 atoms): 24 s (270 k-points) and 30 s (525 k-points) on 16 vCPUs (AMD EPYC).", "r²SCAN+rVV10 single point (12 atoms, 270 k-points): 32 s on 16 vCPUs (AMD EPYC).", "Together these used 23 vCPU-minutes."]}}